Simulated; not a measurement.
{"material": "amorphous Sb₂₁Ga₁₁Se₆₈", "family": "chalcogenide glasses", "design": {"Ge": 0, "As": 0, "Sb": 21, "Si": 0, "Ga": 11, "chalcogens": {"Se": 100}}, "nominal_atomic_percent": {"Sb": 21, "Ga": 11, "Se": 68.0}, "method": "One small cell of this glass, which a learned potential quenched from the melt. r²SCAN-D3 in the DFT code relaxed the atoms without spin, in a cell whose volume the potential had set, and HSE06 was run on the result. A gap lies between a cell's highest filled and lowest empty levels at Γ. The gap without tail states leaves about four orbitals per hundred atoms out of each band. The formation energy is from the elements' crystals, with no correction. The quench is many orders of magnitude faster than any real melt's, and the glass has no hydrogen or pores, so a deposited film may be denser or lighter. This composition may crystallise or unmix when it is really melted. In tests r²SCAN-D3 lowered the potential's resting cells by 20 to 75 meV/atom, so the potential's structures are approximate. No glass with Sb and without Ge was compared with measurements. In such selenides this potential has given Sb four Se at 2.72 Å, where measured Ge–Ga–Sb–Se glasses have three at 2.58 Å, so this network may be its artefact.", "check_against_measurements": "None of these values has been checked against measurements.", "atoms_in_the_cell": {"Ga": 9, "Sb": 17, "Se": 55}, "shows_crystalline_order": false, "formation_energy_ev_per_atom": -0.232, "relaxation": {"converged": true, "steps": 25, "energy_change_ev": -5.31, "largest_force_left_ev_per_angstrom": 0.044}, "structure_from_the_learned_potential": {"cubic_cell_side_angstrom": 13.299, "positions_angstrom": {"Ga": [[2.37, 0.005, 8.158], [11.101, 10.714, 11.469], [8.075, 9.133, 9.441], [4.17, 11.581, 4.985], [3.027, 0.84, 3.777], [1.265, 11.278, 11.497], [2.617, 11.302, 1.429], [4.886, 0.851, 0.742], [2.854, 9.235, 7.385]], "Sb": [[13.162, 3.44, 3.418], [8.767, 1.49, 0.901], [12.417, 4.811, 7.585], [10.644, 0.498, 4.031], [7.495, 10.852, 3.198], [7.341, 2.784, 9.418], [12.499, 11.711, 7.642], [9.518, 9.567, 6.04], [7.214, 12.235, 12.229], [10.001, 7.476, 11.979], [0.608, 5.917, 0.472], [8.321, 5.779, 7.643], [5.658, 6.252, 4.962], [4.308, 4.345, 2.075], [4.206, 8.832, 12.231], [0.028, 7.973, 5.773], [8.674, 12.522, 8.453]], "Se": [[10.843, 0.468, 7.571], [8.831, 3.539, 12.439], [4.305, 7.776, 8.655], [9.376, 10.005, 12.946], [9.482, 2.667, 3.114], [7.518, 5.135, 0.208], [13.089, 6.011, 10.013], [4.958, 11.794, 1.183], [2.782, 1.817, 1.573], [8.061, 5.289, 5.099], [2.438, 3.451, 11.919], [1.196, 5.693, 6.348], [1.022, 12.529, 0.186], [4.478, 4.413, 12.517], [9.474, 3.408, 8.05], [8.113, 11.784, 5.6], [2.925, 7.326, 10.525], [3.779, 1.865, 8.745], [5.25, 9.678, 4.154], [11.95, 10.697, 5.16], [0.686, 0.508, 6.517], [3.886, 11.474, 7.436], [6.489, 2.075, 2.021], [12.797, 0.941, 2.701], [10.999, 6.973, 7.039], [2.09, 5.717, 2.602], [9.144, 6.617, 0.995], [5.987, 4.691, 8.274], [5.694, 6.595, 2.404], [6.791, 0.911, 7.734], [9.183, 0.343, 10.95], [11.894, 6.869, 3.578], [11.35, 13.066, 11.859], [9.828, 12.232, 2.104], [0.638, 12.966, 9.826], [3.538, 10.932, 10.922], [5.52, 0.871, 11.731], [2.012, 11.867, 3.779], [12.162, 4.107, 1.029], [6.611, 11.016, 9.946], [11.225, 5.116, 11.069], [7.23, 8.542, 7.24], [8.893, 8.738, 3.655], [0.639, 9.108, 8.243], [5.179, 0.382, 4.641], [7.738, 7.177, 10.764], [1.995, 2.311, 5.401], [2.269, 3.484, 9.52], [4.43, 4.001, 4.743], [11.326, 3.569, 5.269], [2.648, 8.466, 5.108], [13.095, 9.425, 11.553], [12.625, 7.938, 1.688], [10.37, 10.027, 9.182], [2.541, 8.943, 0.885]]}}, "structure_relaxed_by_dft": {"cubic_cell_side_angstrom": 13.299, "positions_angstrom": {"Ga": [[2.224, 0.264, 8.26], [11.238, 10.78, 11.041], [8.21, 8.958, 9.565], [3.767, 11.412, 5.294], [2.87, 0.591, 3.41], [1.509, 11.645, 11.579], [2.384, 10.99, 1.602], [5.019, 0.626, 0.517], [2.52, 9.156, 7.841]], "Sb": [[13.041, 3.148, 3.265], [9.1, 1.5, 0.998], [12.161, 4.545, 8.038], [10.833, 0.06, 4.28], [6.531, 11.731, 3.396], [6.669, 2.965, 9.258], [12.259, 11.847, 7.752], [9.633, 9.666, 5.509], [7.356, 11.923, 12.158], [10.36, 7.445, 12.323], [0.842, 6.424, 0.489], [8.242, 5.786, 7.319], [5.579, 6.222, 4.798], [4.366, 4.566, 1.821], [4.529, 9.075, 12.702], [0.058, 7.617, 5.974], [8.566, 12.697, 8.329]], "Se": [[10.786, 0.655, 7.667], [8.711, 3.481, 12.662], [4.246, 7.88, 8.958], [9.745, 10.02, 12.706], [9.165, 2.246, 3.75], [7.682, 5.162, 0.7], [12.989, 5.786, 10.22], [4.805, 11.554, 1.231], [2.958, 1.606, 1.269], [8.147, 5.763, 4.745], [2.778, 3.604, 11.377], [0.792, 5.158, 6.408], [0.546, 11.828, 0.408], [4.343, 5.347, 11.601], [9.118, 3.786, 8.739], [8.39, 11.956, 5.705], [3.141, 7.342, 10.976], [3.776, 2.122, 8.091], [5.381, 9.789, 4.658], [12.07, 10.757, 5.376], [0.51, 0.922, 6.576], [3.447, 11.478, 7.687], [6.714, 1.554, 1.974], [12.417, 0.89, 2.258], [10.785, 6.626, 7.257], [2.022, 5.467, 2.568], [9.473, 6.522, 1.323], [5.795, 4.89, 7.732], [5.684, 6.836, 2.274], [6.82, 1.101, 7.472], [9.099, 0.419, 11.201], [11.961, 7.022, 3.773], [11.424, 13.18, 11.191], [10.285, 11.819, 2.231], [1.156, 0.356, 10.384], [3.678, 10.893, 11.138], [5.671, 0.582, 11.544], [1.805, 11.733, 3.854], [12.724, 4.167, 0.331], [6.686, 10.745, 9.971], [11.48, 4.542, 11.619], [7.346, 8.262, 7.433], [9.152, 9.83, 2.891], [0.284, 8.848, 8.688], [4.93, 0.221, 4.686], [8.29, 6.986, 10.871], [1.809, 2.174, 4.98], [2.306, 3.681, 9.082], [4.707, 3.826, 4.28], [10.921, 3.516, 4.749], [2.476, 8.384, 5.504], [0.142, 9.647, 11.061], [12.676, 8.164, 1.884], [10.382, 10.038, 8.853], [2.805, 8.665, 1.262]]}}, "run_times": ["a learned potential's quench at 0.5 K/ps in LAMMPS, 4 melts to a run, 4 runs (400 atoms): 4,272 to 5,873 s each on 4 vCPUs (AMD EPYC, Intel Xeon).", "a learned potential's quench of 6 small cells in LAMMPS (81 atoms): 280 s on 4 vCPUs (Intel Xeon).", "r²SCAN-D3 relaxation, 6 runs (81 atoms): 205 to 975 s each on 16 vCPUs (AMD EPYC, Intel Xeon).", "r²SCAN-D3 single point, 6 runs (81 atoms): 8 to 24 s each on 16 vCPUs (AMD EPYC, Intel Xeon).", "HSE06 single point, 6 runs (81 atoms): 29 to 48 s each on 16 vCPUs (AMD EPYC, Intel Xeon)."]}